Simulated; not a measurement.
{"formula": "Bi2Pt2O7", "space_group": "Fd-3m", "property": "point defect", "of": {"defect": "Sn on Bi's site"}, "method": {"name": "HSE06 supercell at one k-point, with the atoms held where r²SCAN left them after a search in PBEsol, and corrected for its size", "program": "VASP 6.6.1, with our DFT code for the band gap and the permittivities, and pydefect 0.10.1 for the correction"}, "notes": ["Charges from +1 to −1 were calculated, in a supercell of 88 atoms whose images lie 10.4 Å apart. There, at one mean-value k-point, away from Γ, VASP relaxed eight defect structures with PBEsol, and then, with r²SCAN, the best at each charge that the defect held. A relaxation stops, often at its first step in the second functional, once it is predicted to gain under 4 meV more in the first or 8 meV in the second, and that gain is counted. One that runs out of steps may have up to 50 meV left. The size correction (after Kumagai and Oba) uses a static permittivity of 34.", "Only the nearest neighbours are listed, so longer bonds may be left out.", "The remaining notes are on the crystal's structure and ground state.", "The ground state's two gaps alone don't show whether spin–orbit coupling has inverted the bands.", "With spin–orbit coupling a gap in r²SCAN is usually too narrow, unless the bands are inverted, so it needn't be nearer the real one than the gap without."], "caution": "The crystal's structure or ground state is in some doubt; see the notes after the results.", "structure": {"origin_choice": 2, "cell": {"a": 10.423}, "sites": [["Bi", "16c", 0, 0, 0], ["Pt", "16d", 0.5, 0.5, 0.5], ["O", "8a", 0.125, 0.125, 0.125], ["O", "48f", 0.4183, 0.125, 0.125]], "relaxed_in": "r²SCAN", "starting_structure": "a calculated one from the Materials Project"}, "values": {"host_band_gap_eV": 2.09, "stable_charges": [1, 0], "further_charges_may_be_stable": true, "transition_levels": [{"charges": "+1/0", "above_valence_band_eV": 1.72, "below_conduction_band_eV": 0.37}]}, "ground_state": {"method": "r²SCAN", "program": "our DFT code", "energy_above_hull_meV_per_atom": 11, "magnetic_order": "none"}, "notes_on_the_results": {"notes": ["VASP then ran HSE06 on two of the defect's structures and on the perfect cell, with the atoms held. Those are the states that were stable in r²SCAN or might become so, and the hybrid hasn't tested any other charge. The valence-band top is the perfect cell's highest level, moved by r²SCAN's step from its k-point to the true top, and the gap of 2.1 eV is HSE06's by our DFT code. These values leave out spin–orbit coupling, which narrows the ground state's gap by 0.25 eV.", "As the Fermi level rises through the gap, the defect's charge goes from +1 to 0. (+1/0) lies 1.72 eV above the valence-band top and 0.37 eV below the conduction-band bottom. No negative state was found to be stable in the gap (but no starting structure put a second electron into the first one's distortion).", "Counting from the valence-band top, the study from r²SCAN's energies, in the same gap, has (+1/0) at 1.81 eV. That study's energy at a charge of 0 isn't plain r²SCAN's, whose self-interaction tends to spread a carrier. The trapped electron's energy is taken from its orbital, as calculated in the same structure without that carrier. Not all of that study's levels are settled.", "At a charge of 0, with one unpaired electron and 62% of the atoms' spin on one Pt, it has 7 O at 1.95 to 2.67 Å, where Bi had 8 O at 2.26 to 2.54 Å (of which 1 O is now 2.77 Å away), and lies 0.3 Å off the site. At a charge of +1, it has 7 O at 1.95 to 2.67 Å, where Bi had 8 O at 2.26 to 2.54 Å (of which 1 O is now 2.76 Å away), and lies 0.3 Å off the site.", "The remaining notes are on the crystal's structure and ground state.", "In our tests on compounds of Rh, Ir, Pd, Pt or Au with oxygen or a halogen, so narrow a gap in r²SCAN was typically 45 to 65% narrower than HSE06's, which may itself be too wide."], "on_the_method": {"known_error": "Twenty donors' levels were 0.13 eV from measured ones on average, but the eight deeper than 0.1 eV were 0.3 off and the worst 1.2."}}, "run_times": {"this_property": ["Our DFT code, HSE06 single point (22 atoms, 4×4×4 k-mesh): 23 s on 16 vCPUs (AMD EPYC).", "Our DFT code, r²SCAN single point with band energies (22 atoms, 4×4×4 k-mesh, bands at 4 k-points): 14 s on 4 vCPUs (Intel Xeon).", "Our DFT code, r²SCAN DFPT Γ-point phonons, permittivity and Born charges with their ground state (22 atoms, 5×5×5 k-mesh, further k-points of its own for the field's response): 86 s on 16 vCPUs (AMD EPYC).", "Our DFT code, r²SCAN DFPT Γ-point phonons with their ground state (22 atoms, 7×7×7 k-mesh): 2.9 min on 16 vCPUs (AMD EPYC).", "pydefect, finite-size charge corrections, 15 runs: 2 to 4 s each on 4 vCPUs (AMD EPYC), summing to 38 s.", "Its runs, timed or not, include those on the perfect crystal, and the semilocal search for the defect's structures."]}}